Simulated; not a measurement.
{"formula": "MnNi", "space_group": "P4/mmm", "property": "relaxed structure and ground state", "method": {"name": "BEEF-vdW", "program": "VASP 6.6.1", "in_general": "The crystal is relaxed with density functional theory in VASP, a plane-wave PAW code, using BEEF-vdW, a nonlocal van der Waals functional that was trained on molecules, solids and surfaces, with spin. DFT starts from a learned potential's guess (PET-MAD or PET-OMat) where that lies near the starting structure, and from the starting structure too where the guess goes far. A few collinear magnetic orders are tried wherever a moment survives, and the relaxation keeps the starting symmetry unless such an order lowers it. All this is at 0 K, for perfectly ordered crystals, without zero-point energy, spin–orbit coupling or a Hubbard U. VASP gives the energies, forces and stresses, and our own optimiser moves the atoms and the cell, with the stress corrected for the finite cutoff."}, "structure": {"cell": {"a": 2.598, "c": 3.579}, "sites": [["Mn", "1a", 0, 0, 0], ["Ni", "1d", 0.5, 0.5, 0.5]], "relaxed_in": "BEEF-vdW", "starting_structure": "a calculated one from the Open Quantum Materials Database", "before_relaxation": {"space_group": "P4/mmm", "cell": {"a": 2.703, "c": 3.289}, "sites": [["Mn", "1a", 0, 0, 0], ["Ni", "1d", 0.5, 0.5, 0.5]]}}, "values": {"volume_Å3_per_atom": 12.08, "density_g_per_cm3": 7.81, "formation_energy_eV_per_atom": -0.217, "band_gap_eV": 0.0, "magnetic_order": "antiferromagnetic", "net_spin_moment_μB_per_formula_unit": 0.0, "largest_atomic_spin_moment_μB": 3.31}, "notes_on_the_results": {"notes": ["Relaxed MnNi: space group P4/mmm, 2 atoms in the primitive cell, 12.08 Å³ per atom, 7.81 g/cm³", "Neighbours: Mn has 8 Ni at 2.56 Å and 4 Mn at 2.60 Å [cuboctahedron]. Ni has 8 Mn at 2.56 Å and 4 Ni at 2.60 Å [cuboctahedron].", "DFT ends in this structure both from the starting structure and from a learned potential's guess.", "Formation energy: −0.217 eV per atom, from α-Mn (space group I-43m, taken as ferrimagnetic, unlike the real metal) and ferromagnetic fcc Ni (space group Fm-3m).", "Magnetism: antiferromagnetic, with no net moment. Spins are opposed in all of the Mn–Mn pairs at 2.60 Å and in none at 3.58 Å. The spins form alternating (110) layers, 1.8 Å apart. The moments within atomic spheres, whose radii are about 0.4 of each atom's shortest bond and so grow with it, are Mn ±3.31 μB.", "This is the lowest state found from 19 collinear starts. On one structure from earlier in the search, far from the final one, rougher runs with fewer k-points give the states these energies in meV per Mn, by the share of Mn–Mn pairs that are opposed: this order (all at 2.60 Å and half at 3.13 Å), −129; all at 2.60 Å and none at 3.13 Å, −80; all at 2.60 Å and all at 3.13 Å, −57; parallel, 0. With each relaxed and with the full k-points, this state lies 175 meV per Mn below parallel spins. The list leaves out further states, from +83 up.", "Band gap (BEEF-vdW): none, so it is a metal. Its electrons could fill whole bands, but these overlap the next by at least 1.68 eV. The density of states at the Fermi level, averaged over about 0.1 eV, is 0.17 per eV per atom."]}, "run_times": {"this_calculation": ["The learned potential PET-OMat, first guess at the structure, which DFT may not use (2 atoms): 12 s on 4 vCPUs (AMD EPYC).", "VASP, BEEF-vdW single point, 28 runs (spin-polarised, light settings): from 19 s (2 atoms, 192 k-points) to 5.8 min (8 atoms, 448 k-points) on 16 vCPUs, summing to 32 min.", "The learned potential PET-OMat, finite-difference Hessian to precondition DFT's relaxation, 15 runs: from 9 s (2 atoms) to 14 s (4 atoms) on 4 vCPUs (AMD EPYC), summing to 2.7 min.", "VASP, BEEF-vdW relaxation, 15 runs (spin-polarised): from 99 s (4 atoms, 384 k-points, 3 steps) to 18 min (4 atoms, 2,106 k-points, 9 steps) on 16 vCPUs, summing to 95 min.", "VASP, BEEF-vdW single point with band energies (4 atoms, 2,200 k-points, bands at 201 k-points, spin-polarised): 3.0 min on 16 vCPUs (AMD EPYC).", "Together these used 35 vCPU-hours."]}}